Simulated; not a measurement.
{"formula": "KNbO3", "space_group": "Amm2", "property": "surface energy and band edges", "of": {"face": "(1 0 0)", "termination": "half a plane of KO, with NbO2 at 1.98 Å beneath it as cut"}, "method": {"name": "r²SCAN on a slab, with HSE06 for the band edges that are marked so", "program": "dft", "known_error": "In our tests on ten faces, ionisation energies were on average 0.4 eV off in HSE06 and 0.8 in r²SCAN, and up to 1.1 and 1.7 too low (MgO), and seven faces' affinities 0.3 and 0.4 eV off on average, and up to 0.9 and 1.2; the surface energy is untested."}, "notes": ["The band edges are the crystal's own, and leave out the face's states in the gap.", "The cut leaves half of one plane on each side, and a face that ends in a whole plane can have very different values.", "The cut breaks 36.6 K–O (2.79 to 3.00 Å) and 6.1 Nb–O (1.99 Å) bonds per nm², for the two new faces together.", "The slab is bare and stoichiometric. A learned potential (PET-OMat) chose its cut and starting positions, from which r²SCAN relaxed it, with its middle held. A reconstruction may have been missed.", "The remaining notes are on the crystal's structure and ground state.", "The gap in r²SCAN is typically 20 to 30% too narrow, by our tests."], "caution": "Some of these results are doubtful; see the notes after them.", "structure": {"cell": {"a": 3.966, "b": 5.716, "c": 5.742}, "sites": [["K", "2a", 0, 0, 0], ["Nb", "2b", 0.5, 0, 0.4854], ["O", "2a", 0, 0, 0.5226], ["O", "4e", 0.5, 0.2463, 0.2703]], "relaxed_in": "r²SCAN", "starting_structure": "a measured one from the Crystallography Open Database", "slab": {"atoms": 60, "thickness_A": 23.8, "surface_cell": {"a": 4.05, "b": 8.1, "gamma": 89.7}}}, "values": {"surface_energy_J_per_m2": 0.99, "ionisation_energy_eV": 4.93, "electron_affinity_eV": 2.43, "ionisation_energy_hse06_eV": 5.66, "electron_affinity_hse06_eV": 2.23, "gap_at_face_eV": 2.35, "filled_surface_states_above_valence_top_eV": 0.15, "tensile_surface_stress_averaged_over_directions_N_per_m": 2.7, "outer_atoms_move_out_from_slab_middle_A": {"K": 0.17, "O": 0.09}}, "ground_state": {"method": "r²SCAN", "program": "dft", "energy_above_hull_meV_per_atom": 0, "magnetic_order": "none"}, "notes_on_the_results": {"notes": ["The surface stress isn't converged with thickness: a thinner slab gives 3.5 N/m."]}, "run_times": {"this_property": ["The learned potential PET-OMat, first guess at the structure, which DFT may not use (5 atoms): 15 s on 4 vCPUs (AMD EPYC).", "The learned potential PET-OMat, screening and relaxations of candidate slabs, 4 runs (at most 128 atoms): from 42 s (1 face) to 2.3 min (12 faces) on 16 vCPUs (Intel Xeon), summing to 4.5 min.", "r²SCAN single point, 5 runs (cell with vacuum): from 14 s (30 atoms, 30 k-points) to 61 s (30 atoms, 196 k-points) on 16 vCPUs (AMD EPYC), summing to 2.5 min.", "r²SCAN single point, 9 runs: from 5 s (5 atoms, 180 k-points) to 36 s (35 atoms, 24 k-points, cell with vacuum) on 4 vCPUs, summing to 2.8 min.", "r²SCAN relaxation in a fixed cell, 3 runs (cell with vacuum): from 17 s (35 atoms, 15 k-points, 7 steps) to 30 s (60 atoms, 8 k-points, 8 steps) on 16 vCPUs, summing to 68 s.", "r²SCAN relaxation in a fixed cell (25 atoms, 15 k-points, cell with vacuum, 7 steps): 28 s on 4 vCPUs (AMD EPYC 9R45).", "r²SCAN single point with band energies, 2 runs (cell with vacuum): 35 s (35 atoms, 24 k-points, bands at 33 k-points) and 84 s (60 atoms, 15 k-points, bands at 35 k-points) on 16 vCPUs (AMD EPYC).", "r²SCAN single point with band energies, 2 runs (5 atoms, bands at 1 k-point): 5 s (128 k-points) and 5 s (108 k-points) on 4 vCPUs (AMD EPYC).", "HSE06 single point with band energies (5 atoms, 128 k-points, bands at 2 k-points): 7 s on 16 vCPUs (AMD EPYC).", "HSE06 single point, 2 runs (cell with vacuum): 30 s (25 atoms, 12 k-points) and 54 s (40 atoms, 6 k-points) on 16 vCPUs (AMD EPYC).", "Together these used 3.3 vCPU-hours.", "These runs were for 4 cuts of its faces together."]}}